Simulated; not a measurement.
{"material": "amorphous As₁₇Se₈₃", "family": "infrared chalcogenide glasses", "design": {"base": "Se", "second": "As", "second_percent": 17, "third": null, "third_percent": 0, "fourth": null, "fourth_percent": 0}, "nominal_atomic_percent": {"As": 17.0, "Se": 83.0}, "method": "A learned potential (a NEP) cooled 6 melts of about 100 atoms (starting temperature 1200 K) at 0.7 K/ps, under 0.3 GPa, and another, PET-MAD, annealed them. r²SCAN+rVV10 then relaxed each glass's atoms and volume at 0 K. The melts were cooled under a load, which was chosen to bring six trial glasses near their measured densities. So fast a quench leaves more disorder than a real glass has, and the composition may really crystallise or unmix. The cells were relaxed in r²SCAN+rVV10 at one k-point, without spin, first by VASP and then more tightly by our DFT code, which moved a cell's atoms by up to 0.41 Å. The density, the neighbours, the spectrum and HSE06's levels are our DFT code's, of the cells as it left them. The moduli, the formation energy and any dielectric constant are VASP's, of the cells as VASP had left them. A cell counts as relaxed if no force is over 0.15 eV/Å. A learned potential proposes how the ions follow a strain or a field, and directions in which it slides are pinned. That can leave one cell's modulus a fifth too high. The moduli are Voigt's averages, an upper bound. Neighbours are counted within 0.4 Å of the sum of their covalent radii but not across four-membered rings, and their means are over the atoms. The mean bond length averages each kind of bond's median. The formation energy is from the elements' crystals and molecules, whose runs had their own cutoff and k-meshes, with no correction. The electrons' responses are plain r²SCAN's. The spectrum is our DFT code's, of independent electrons on a 2×2×2 mesh, with the empty bands raised by HSE06's shift. Tauc's line is fitted where α is 100,000 to 400,000 per cm. The index is at 1550 nm, from that spectrum alone. The index leaves out the defects' absorption, below the Tauc gap or under 0.25 eV in r²SCAN. From that cut up to the foot of the range of Tauc's fit, or to 0.2 eV above the cut if that is higher, ε₂ is capped by a curve of Tauc's form, (1 − cut/E)², which is scaled to meet the spectrum there, so that ε₂ falls to zero with no step. That shape is a choice. The index's standard error holds the cut and the cap still. A nearly gapless cell's index can be a fifth from the others'. The gap between a cell's HSE06 levels is left out where its gap at Γ in r²SCAN+rVV10 is under 0.25 eV, as such a cell may have a lower state with spin. In plain r²SCAN the mean gap of the cells whose HSE06 gaps are given is 0.98 eV at Γ, but 0.90 eV on the spectrum's mesh, so a gap at Γ can overstate a cell's band gap.", "check_against_measurements": {"summary": "Against measurements on chalcogenide films and glasses, this method's mean error, and its root-mean-square error in a change, were: density 3% low and 4% (32 cases, and 1 with no value); Young's modulus 14% low and 20% (32 cases); index 7% high and 11% (18 cases); dielectric constant κ 4% high and 24% (8 cases, and 2 with no value); Tauc gap 22% low and 29% (27 cases). Over amorphous materials of all sorts, they were 1% high and 2% for 50 bond lengths, and 1% high and 13% for 53 coordination numbers. Between like materials the Tauc gap did no better than predicting no change. There were too few cases to judge dielectric constant κ. No formation energy or thermal conductivity was compared. The check didn't have the cap on the spectrum, or our DFT code's relaxation, spectra and levels, so the errors with those are untested.", "properties": {"density": {"bar": "met", "least_change_taken_as_resolved": "10%"}, "Young's modulus": {"bar": "missed, with an error in a change of 20%, against a bar of 13% and 44% for predicting no change", "least_change_taken_as_resolved": "22%"}, "refractive index": {"bar": "missed, with an error in a change of 11%, against a bar of 3.5% and 22% for predicting no change", "least_change_taken_as_resolved": "13%"}, "mean bond length": {"bar": "missed, with an error in a change of 2.7% among films, against a bar of 2% and 22% for predicting no change", "least_change_taken_as_resolved": "4%"}, "mean coordination number": {"bar": "missed, with an error in a change of 13% (15% among films), against a bar of 10% and 69% for predicting no change", "least_change_taken_as_resolved": "17%"}}, "failed": {"Tauc gap, between like materials": "an error in a change of 29%, against a bar of 9% and 24% for predicting no change"}}, "density_g_per_cm3": {"mean": 4.292, "standard_error": 0.023, "cells": 5}, "youngs_modulus_gpa": null, "refractive_index": {"mean": 2.733, "standard_error": 0.021, "cells": 5}, "static_dielectric_constant": {"mean": 9.648, "standard_error": 0.027, "cells": 2}, "tauc_gap_ev": {"mean": 1.463, "standard_error": 0.042, "cells": 5}, "mean_coordination": {"mean": 2.167, "standard_error": 0.009, "cells": 5}, "mean_bond_length_angstrom": {"mean": 2.387, "standard_error": 0.001, "cells": 5}, "formation_energy_ev_per_atom": {"mean": 0.041, "standard_error": 0.001, "cells": 5}, "reuss_lower_bound_on_youngs_modulus_gpa": null, "neighbours": {"As": {"Se": {"number": 3.0, "median_distance_angstrom": 2.424}}, "Se": {"As": {"number": 0.617, "median_distance_angstrom": 2.424}, "Se": {"number": 1.378, "median_distance_angstrom": 2.354}}}, "spectrum": {"note": "Near and below the gap it includes the defect states that so fast a quench leaves. There one cell's transition can dominate, and so coarse a mesh can exaggerate it.", "photon_energy_ev": [0.5, 1.0, 1.5, 2.0, 2.5, 3.0, 3.5, 4.0, 4.5], "epsilon_2": [0.0, 0.494, 0.414, 1.905, 4.851, 7.059, 8.311, 8.761, 8.35]}, "each_cells_hse06_gap_between_levels_at_gamma_ev": [null, 0.926, 1.592, 1.649, 1.486], "hse06_shift_of_the_spectrum_ev": 0.525, "each_cells_refractive_index": [2.746, 2.652, 2.769, 2.736, 2.759], "notes_on_the_results": {"why_null": "Values of youngs_modulus_gpa and reuss_lower_bound_on_youngs_modulus_gpa that aren't known to be sound are left out.", "remarks": ["Cell 1 gave no response to a field. As VASP had left it, its gap in r²SCAN is under 0.25 eV, which is too narrow for a finite field.", "Cell 4 gave no relaxation. The relaxation stalled.", "HSE06's highest filled and lowest empty levels at Γ may be a defect's.", "HSE06's shift is how much further apart it puts the six levels on each side of the gap, on average, than r²SCAN does.", "Tauc's line is fitted to the cells' mean r²SCAN spectrum of independent electrons, raised by HSE06's shift, where α is 100,000 to 400,000 cm⁻¹.", "The cells that have a spectrum have a mean density of 4.292 g/cm³.", "The index depends on the place and the shape of its cut. With a linear ramp from 0.2 eV below the cut to 0.2 eV above it, in place of the cap, it would be 2.741."]}, "run_times": ["melt and quench on a learned NEP in LAMMPS, and an anneal on PET-MAD-S 1.6, 6 runs (97 to 104 atoms): 695 to 974 s each on 4 vCPUs (AMD EPYC, Intel Xeon).", "r²SCAN+rVV10 relaxation in our DFT code, 5 runs (97 to 104 atoms): 61 to 436 s each on 8 vCPUs (AMD EPYC, Intel Xeon).", "r²SCAN optical spectrum and HSE06 levels in our DFT code, 5 runs (97 to 104 atoms): 134 to 1,643 s each on 16 vCPUs (AMD EPYC, Intel Xeon)."]}